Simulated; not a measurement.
{"material": "amorphous Ge₂₂Te₄₆Se₃₂", "family": "infrared chalcogenide glasses", "design": {"base": "Te", "second": "Se", "second_percent": 32, "third": "Ge", "third_percent": 22, "fourth": null, "fourth_percent": 0}, "nominal_atomic_percent": {"Ge": 22.0, "Se": 32.0, "Te": 46.0}, "method": "One cell of this glass, which learned potentials quenched from the melt and DFT then relaxed. One cell's values scatter about the glass's. The melts were cooled under a load, which was chosen to bring six trial glasses near their measured densities. So fast a quench leaves more disorder than a real glass has, and the composition may really crystallise or unmix. VASP then calculated the cells in r²SCAN+rVV10 at one k-point, without spin. A cell counts as relaxed if no force is over 0.15 eV/Å. A learned potential proposes how the ions follow a strain or a field, and directions in which it slides are pinned. That can leave one cell's modulus a fifth too high. The moduli are Voigt's averages, an upper bound. Neighbours are counted within 0.4 Å of the sum of their covalent radii but not across four-membered rings, and their means are over the atoms. The mean bond length averages each kind of bond's median. The formation energy is from the elements' crystals and molecules, whose runs had their own cutoff and k-meshes, with no correction. The electrons' responses are plain r²SCAN's. The spectrum is of independent electrons on a finer mesh, with the empty bands raised by HSE06's shift. Tauc's line is fitted where α is 100,000 to 400,000 per cm. The index is at 1550 nm, from that spectrum alone. The index leaves out the defects' absorption, below the Tauc gap or under 0.25 eV in r²SCAN. A nearly gapless cell's index can be a fifth from the others'.", "check_against_measurements": {"summary": "Against measurements on chalcogenide films and glasses, this method's mean error, and its root-mean-square error in a change, were: density 3% low and 4% (32 cases, and 1 with no value); Young's modulus 14% low and 20% (32 cases); index 7% high and 11% (18 cases); dielectric constant κ 4% high and 24% (8 cases, and 2 with no value); Tauc gap 22% low and 29% (27 cases). Over amorphous materials of all sorts, they were 1% high and 2% for 50 bond lengths, and 1% high and 13% for 53 coordination numbers. Between like materials the Tauc gap did no better than predicting no change. There were too few cases to judge dielectric constant κ. No formation energy or thermal conductivity was compared.", "properties": {"density": {"bar": "met", "least_change_taken_as_resolved": "10%"}, "Young's modulus": {"bar": "missed, with an error in a change of 20%, against a bar of 13% and 44% for predicting no change", "least_change_taken_as_resolved": "22%"}, "refractive index": {"bar": "missed, with an error in a change of 11%, against a bar of 3.5% and 22% for predicting no change", "least_change_taken_as_resolved": "13%"}, "mean bond length": {"bar": "missed, with an error in a change of 2.7% among films, against a bar of 2% and 22% for predicting no change", "least_change_taken_as_resolved": "4%"}, "mean coordination number": {"bar": "missed, with an error in a change of 13% (15% among films), against a bar of 10% and 69% for predicting no change", "least_change_taken_as_resolved": "17%"}}, "failed": {"Tauc gap, between like materials": "an error in a change of 29%, against a bar of 9% and 24% for predicting no change"}}, "atoms_in_the_cell": {"Ge": 22, "Se": 32, "Te": 46}, "density_g_per_cm3": 4.834, "youngs_modulus_gpa": 18.332, "mean_coordination": 2.52, "mean_bond_length_angstrom": 2.553, "formation_energy_ev_per_atom": -0.042, "refractive_index": 3.372, "tauc_gap_ev": 0.817, "bulk_modulus_gpa": 13.232, "shear_modulus_gpa": 7.223, "hse06_gap_between_levels_at_gamma_ev": 0.976, "failures": ["It gave no response to a field. Its ε∞ was very uneven or far too large, as a level in the gap can make it, and is left out."], "structure_from_the_learned_potential": {"cubic_cell_side_angstrom": 15.015, "positions_angstrom": {"Ge": [[6.508, 7.85, 7.628], [6.904, 12.056, 2.731], [2.424, 2.844, 1.505], [3.745, 8.803, 8.642], [12.593, 5.651, 13.314], [8.242, 4.788, 14.163], [2.881, 14.189, 6.36], [13.198, 3.855, 6.713], [0.924, 2.221, 4.891], [14.465, 7.159, 5.79], [13.524, 9.704, 8.045], [7.586, 4.956, 5.879], [10.927, 4.009, 1.452], [8.772, 7.404, 11.774], [0.568, 11.099, 13.453], [5.761, 13.225, 6.01], [3.122, 6.307, 1.027], [11.174, 12.643, 6.293], [0.945, 5.8, 7.39], [7.729, 5.022, 2.548], [8.166, 10.569, 5.77], [0.102, 7.473, 13.976]], "Se": [[14.259, 4.706, 8.653], [6.415, 5.181, 0.588], [2.134, 12.878, 13.837], [3.688, 4.55, 2.56], [4.925, 0.066, 7.226], [8.826, 9.762, 11.693], [9.879, 6.016, 2.208], [3.703, 12.111, 5.541], [8.646, 8.531, 6.876], [0.313, 2.626, 2.611], [12.559, 14.201, 9.705], [5.05, 10.542, 12.408], [13.981, 1.661, 6.144], [9.927, 5.315, 5.72], [14.794, 5.706, 12.381], [6.723, 10.043, 3.974], [6.632, 6.31, 4.182], [13.608, 5.166, 4.755], [12.956, 4.374, 0.312], [7.213, 11.983, 7.416], [4.533, 8.466, 6.408], [2.105, 0.211, 4.371], [9.383, 6.86, 14.019], [7.313, 4.062, 12.14], [10.149, 11.22, 4.676], [5.908, 8.906, 9.696], [2.347, 10.492, 9.429], [6.897, 2.714, 5.569], [9.361, 2.872, 0.041], [6.697, 5.511, 7.988], [12.523, 7.844, 6.989], [6.886, 14.016, 4.096]], "Te": [[0.632, 6.9, 1.446], [11.458, 11.299, 8.508], [0.622, 11.896, 2.55], [10.466, 0.189, 3.035], [12.998, 1.75, 12.905], [13.26, 14.223, 14.063], [10.506, 6.548, 10.044], [1.986, 0.86, 11.391], [12.59, 8.162, 14.071], [11.154, 4.36, 11.542], [2.29, 2.225, 8.847], [13.754, 8.983, 10.529], [5.374, 1.972, 14.422], [10.105, 0.027, 6.472], [13.56, 12.991, 5.373], [14.004, 11.087, 0.523], [3.866, 0.617, 1.313], [0.803, 14.709, 0.062], [12.8, 13.677, 2.812], [4.79, 1.327, 11.735], [10.162, 15.0, 9.278], [0.879, 14.076, 8.005], [3.345, 5.411, 13.605], [7.564, 14.423, 0.097], [7.485, 13.398, 10.809], [7.644, 2.471, 3.115], [2.508, 3.953, 6.159], [3.323, 10.098, 2.18], [6.337, 6.392, 11.446], [8.883, 14.873, 12.799], [0.142, 9.194, 4.225], [9.095, 12.372, 1.369], [13.823, 11.538, 11.558], [5.097, 13.164, 12.179], [1.479, 3.465, 14.169], [5.01, 8.048, 1.268], [10.686, 3.545, 7.398], [13.869, 1.296, 10.324], [2.008, 8.975, 13.097], [0.81, 10.197, 6.755], [11.775, 2.596, 3.445], [2.568, 13.28, 10.069], [3.741, 4.209, 10.141], [2.293, 6.676, 9.576], [4.941, 11.984, 0.996], [7.215, 10.223, 13.649]]}}, "structure_relaxed_by_dft": {"cubic_cell_side_angstrom": 15.085, "positions_angstrom": {"Ge": [[6.56, 7.825, 7.637], [6.875, 12.134, 2.737], [2.475, 2.888, 1.552], [3.776, 8.812, 8.642], [12.686, 5.679, 13.417], [8.263, 4.744, 14.247], [2.893, 14.237, 6.388], [13.314, 3.878, 6.78], [0.966, 2.246, 4.922], [14.57, 7.249, 5.818], [13.561, 9.851, 8.098], [7.702, 4.917, 5.952], [10.995, 4.013, 1.446], [8.754, 7.419, 11.842], [0.594, 11.255, 13.584], [5.781, 13.254, 6.058], [3.132, 6.403, 1.053], [11.105, 12.663, 6.301], [0.986, 5.872, 7.388], [7.777, 4.966, 2.596], [8.151, 10.567, 5.741], [0.076, 7.585, 14.016]], "Se": [[14.415, 4.74, 8.699], [6.431, 5.01, 0.633], [2.094, 13.14, 13.84], [3.634, 4.65, 2.622], [4.928, 15.084, 7.317], [8.806, 9.786, 11.844], [9.903, 5.997, 2.21], [3.722, 12.17, 5.52], [8.672, 8.515, 6.815], [0.344, 2.655, 2.644], [12.621, 14.243, 9.688], [5.068, 10.658, 12.434], [14.103, 1.68, 6.177], [10.051, 5.277, 5.797], [14.866, 5.778, 12.454], [6.626, 10.127, 3.977], [6.703, 6.247, 4.252], [13.662, 5.21, 4.843], [13.049, 4.397, 0.344], [7.242, 11.973, 7.427], [4.598, 8.44, 6.406], [2.144, 0.233, 4.404], [9.325, 6.863, 14.099], [7.296, 4.076, 12.2], [10.146, 11.211, 4.651], [5.949, 8.91, 9.697], [2.363, 10.475, 9.547], [6.966, 2.685, 5.65], [9.476, 2.85, 0.005], [6.763, 5.489, 8.053], [12.647, 7.897, 7.114], [6.902, 14.067, 4.146]], "Te": [[0.644, 7.054, 1.437], [11.412, 11.368, 8.548], [0.724, 11.97, 2.659], [10.559, 0.188, 2.94], [12.91, 1.79, 12.838], [13.317, 14.452, 14.169], [10.566, 6.626, 10.153], [1.943, 0.74, 11.349], [12.604, 8.202, 14.09], [11.179, 4.438, 11.68], [2.269, 2.159, 8.78], [13.727, 9.165, 10.618], [5.34, 2.034, 14.347], [10.112, 0.019, 6.48], [13.491, 13.118, 5.445], [14.159, 11.155, 0.612], [4.015, 0.747, 1.305], [0.729, 14.769, 0.216], [12.872, 13.739, 2.831], [4.672, 1.434, 11.622], [10.244, 0.008, 9.243], [0.881, 14.128, 8.019], [3.336, 5.487, 13.713], [7.736, 14.455, 15.056], [7.575, 13.465, 10.747], [7.77, 2.436, 3.221], [2.568, 3.948, 6.216], [3.295, 10.188, 2.016], [6.331, 6.413, 11.457], [9.111, 14.798, 12.766], [0.167, 9.335, 4.218], [9.12, 12.449, 1.437], [13.758, 11.647, 11.813], [5.227, 13.239, 12.128], [1.546, 3.469, 14.279], [5.063, 8.046, 1.508], [10.813, 3.539, 7.512], [13.905, 1.303, 10.32], [1.96, 9.097, 13.072], [0.789, 10.258, 6.78], [11.846, 2.601, 3.443], [2.566, 13.17, 10.031], [3.733, 4.064, 10.296], [2.362, 6.697, 9.545], [5.014, 12.014, 0.901], [7.166, 10.251, 13.776]]}}, "run_times": ["melt and quench on a learned NEP in LAMMPS, and an anneal on PET-MAD-S 1.6, 6 runs (100 atoms): 1,061 to 1,661 s each on 4 vCPUs (AMD EPYC).", "r²SCAN+rVV10 relaxation in VASP, 6 runs (100 atoms): 505 to 2,236 s each on 16 vCPUs (AMD EPYC, Intel Xeon).", "r²SCAN response to a field in VASP, with no result, 2 runs: 61 to 9,209 s each on 16 vCPUs (AMD EPYC, Intel Xeon).", "r²SCAN+rVV10 elastic constants in VASP, 6 runs (100 atoms): 648 to 1,167 s each on 16 vCPUs (AMD EPYC, Intel Xeon).", "HSE06 levels in VASP, 4 runs (100 atoms): 166 to 250 s each on 16 vCPUs (AMD EPYC, Intel Xeon).", "r²SCAN optical spectrum in VASP, 4 runs (100 atoms): 793 to 1,062 s each on 16 vCPUs (AMD EPYC).", "r²SCAN response to a field in VASP, 2 runs (100 atoms): 3,186 to 4,561 s each on 16 vCPUs (AMD EPYC).", "r²SCAN+rVV10 force constants in VASP, 2 runs (100 atoms): 629 to 906 s each on 16 vCPUs (AMD EPYC, Intel Xeon)."]}